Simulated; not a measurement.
{"material": "amorphous In₇₉Sn₁₅Zn₆ oxide", "family": "amorphous oxide semiconductors", "design": {"base": "In", "second": "Sn", "second_percent": 15, "third": "Zn", "third_percent": 6, "fourth": null, "fourth_percent": 0}, "nominal_atomic_percent": {"In": 31.04, "O": 60.71, "Sn": 5.89, "Zn": 2.36}, "method": "One cell of this glass, which learned potentials quenched from the melt and DFT then relaxed. One cell's values scatter about the glass's. Springs kept the hot anions from pairing. So fast a quench leaves more disorder than a real glass has, and the composition may really crystallise or unmix. VASP then calculated the cells in r²SCAN+rVV10 at one k-point, without spin. A cell counts as relaxed if no force is over 0.15 eV/Å. A learned potential proposes how the ions follow a strain or a field, and directions in which it slides are pinned. That can leave one cell's modulus a fifth too high. The moduli are Voigt's averages, an upper bound. Neighbours are counted within 1.32 times the cation's usual distance to its three nearest anions, and their means are over the cations. The mean bond length averages each kind of bond's median. The formation energy is from the elements' crystals and molecules, whose runs had their own cutoff and k-meshes, with no correction. The electrons' responses are plain r²SCAN's. ε∞ is from our DFT code, by perturbation theory on a 3×3×3 mesh, with the cells as VASP had relaxed them. The ions' part of κ is VASP's, with Born charges from a finite field at one k-point. The spectrum is VASP's, of independent electrons on a 3×3×3 mesh, with the empty bands raised by HSE06's shift. Tauc's line is fitted where α is 30,000 to 200,000 per cm, and no gap is given where it ends well below the cells' lowest transitions. The index is at 633 nm, from our DFT code's ε∞, with that spectrum's dispersion.", "check_against_measurements": {"summary": "Against measurements on dense films and bulk glasses of oxides and oxynitrides, this method's mean error, and its root-mean-square error in a change, were: density 1% low and 5% (45 cases); Young's modulus 18% low and 21% (29 cases); index 1% high and 3% (34 cases); dielectric constant κ 3% low and 37% (76 cases); Tauc gap 13% low and 23% (31 cases, and 1 with no value). Over amorphous materials of all sorts, they were 1% high and 2% for 50 bond lengths, and 1% high and 13% for 53 coordination numbers. No formation energy or thermal conductivity was compared. Those cases had ε∞ from VASP's finite field at one k-point, so the index and κ with our DFT code's ε∞ haven't been compared with measurements.", "properties": {"density": {"bar": "met", "least_change_taken_as_resolved": "12%"}, "Young's modulus": {"bar": "missed, with an error in a change of 21% (23% among films), against a bar of 11% and 64% for predicting no change", "least_change_taken_as_resolved": "26%"}, "refractive index": {"bar": "missed, with an error in a change of 4.1% among films, against a bar of 3.5% and 19% for predicting no change", "least_change_taken_as_resolved": "7%"}, "dielectric constant κ": {"bar": "missed, with an error in a change of 37% (45% among films), against a bar of 15% and 90% for predicting no change", "least_change_taken_as_resolved": "57%"}, "mean bond length": {"bar": "missed, with an error in a change of 2.7% among films, against a bar of 2% and 22% for predicting no change", "least_change_taken_as_resolved": "4%"}, "mean coordination number": {"bar": "missed, with an error in a change of 13% (15% among films), against a bar of 10% and 69% for predicting no change", "least_change_taken_as_resolved": "17%"}}}, "atoms_in_the_cell": {"In": 32, "O": 62, "Sn": 6, "Zn": 2}, "density_g_per_cm3": 6.939, "youngs_modulus_gpa": 128.303, "mean_coordination": 5.75, "mean_bond_length_angstrom": 2.155, "formation_energy_ev_per_atom": -1.779, "static_dielectric_constant": 16.078, "refractive_index": 2.217, "bulk_modulus_gpa": 127.589, "shear_modulus_gpa": 48.147, "electronic_dielectric_constant": 4.579, "hse06_gap_between_levels_at_gamma_ev": 2.081, "failures": [], "structure_from_the_learned_potential": {"cubic_cell_side_angstrom": 10.984, "positions_angstrom": {"In": [[1.633, 4.455, 6.636], [4.724, 0.17, 10.173], [9.008, 0.046, 4.936], [5.972, 8.556, 7.381], [4.353, 3.9, 0.559], [10.109, 10.005, 1.999], [10.505, 7.112, 5.539], [1.416, 5.185, 10.788], [1.748, 2.291, 9.166], [7.676, 10.831, 8.805], [3.604, 7.436, 5.192], [1.032, 9.542, 4.801], [9.455, 2.408, 7.345], [4.097, 2.282, 3.962], [9.753, 3.726, 4.223], [2.314, 7.509, 7.992], [1.685, 4.554, 3.34], [6.881, 3.164, 9.572], [1.922, 1.845, 1.544], [7.13, 8.866, 1.174], [4.549, 4.845, 7.921], [9.745, 2.073, 0.002], [7.913, 5.587, 6.688], [7.484, 4.923, 1.636], [6.966, 6.424, 9.59], [3.775, 10.982, 7.036], [6.935, 1.309, 1.445], [3.934, 10.211, 2.504], [9.763, 6.691, 1.478], [1.087, 1.547, 4.611], [0.234, 10.516, 7.636], [9.702, 8.3, 9.45]], "O": [[8.479, 1.839, 9.264], [6.654, 10.621, 0.031], [2.638, 0.802, 3.346], [3.937, 8.829, 6.825], [5.408, 3.638, 4.811], [9.638, 10.287, 9.023], [3.254, 5.85, 6.535], [5.588, 4.584, 2.082], [5.616, 10.636, 8.276], [8.502, 6.818, 5.138], [2.31, 3.205, 5.015], [3.217, 3.37, 2.356], [3.197, 0.212, 0.742], [7.46, 1.357, 4.213], [7.834, 3.046, 0.638], [0.833, 5.969, 1.753], [2.953, 6.21, 3.556], [7.685, 7.13, 2.39], [7.957, 0.956, 6.815], [0.219, 1.521, 8.063], [2.41, 3.233, 10.884], [2.953, 3.408, 7.911], [10.692, 6.659, 10.382], [1.812, 0.05, 6.147], [5.589, 6.89, 4.666], [10.211, 9.616, 6.033], [5.998, 7.502, 0.106], [3.534, 8.308, 1.538], [10.159, 1.955, 5.328], [2.87, 0.482, 8.959], [9.192, 8.649, 0.627], [8.505, 9.564, 3.432], [4.96, 0.961, 5.571], [1.031, 9.044, 8.977], [1.319, 5.683, 8.637], [0.984, 9.168, 1.16], [10.601, 4.123, 7.298], [5.885, 9.319, 2.915], [6.789, 9.375, 5.613], [2.809, 8.96, 3.872], [9.011, 0.71, 1.378], [0.712, 0.924, 10.96], [5.396, 2.1, 10.777], [3.583, 9.216, 9.992], [10.812, 3.763, 10.215], [3.998, 6.785, 8.94], [6.211, 6.396, 7.535], [8.237, 4.741, 8.637], [8.197, 3.74, 5.766], [6.007, 3.206, 7.601], [0.137, 7.961, 3.499], [10.936, 10.948, 3.669], [1.41, 7.836, 6.113], [5.279, 0.951, 2.662], [8.352, 5.881, 0.043], [0.453, 2.857, 2.85], [7.518, 8.486, 8.874], [5.558, 4.77, 9.909], [9.259, 4.893, 2.648], [9.702, 6.853, 7.673], [0.283, 5.158, 4.92], [3.251, 5.786, 0.509]], "Sn": [[4.088, 7.446, 10.811], [6.608, 2.353, 5.858], [10.218, 5.272, 8.9], [1.88, 7.627, 2.434], [1.844, 10.144, 10.552], [7.206, 8.044, 4.124]], "Zn": [[6.162, 10.829, 4.265], [5.107, 5.281, 3.767]]}}, "structure_relaxed_by_dft": {"cubic_cell_side_angstrom": 10.965, "positions_angstrom": {"In": [[1.633, 4.456, 6.617], [4.716, 0.171, 10.159], [8.982, 0.047, 4.927], [5.959, 8.546, 7.372], [4.346, 3.89, 0.556], [10.1, 9.991, 1.993], [10.476, 7.099, 5.534], [1.415, 5.168, 10.773], [1.742, 2.301, 9.139], [7.665, 10.807, 8.794], [3.603, 7.427, 5.188], [1.027, 9.519, 4.793], [9.429, 2.414, 7.338], [4.087, 2.284, 3.955], [9.732, 3.713, 4.207], [2.311, 7.499, 7.983], [1.677, 4.548, 3.331], [6.871, 3.155, 9.563], [1.915, 1.837, 1.541], [7.127, 8.858, 1.169], [4.549, 4.837, 7.904], [9.729, 2.066, 0.007], [7.889, 5.574, 6.668], [7.47, 4.929, 1.624], [6.969, 6.417, 9.568], [3.761, 0.002, 7.029], [6.932, 1.315, 1.475], [3.925, 10.195, 2.501], [9.763, 6.689, 1.491], [1.079, 1.543, 4.609], [0.226, 10.5, 7.621], [9.702, 8.287, 9.445]], "O": [[8.462, 1.823, 9.253], [6.645, 10.613, 0.037], [2.629, 0.792, 3.346], [3.924, 8.82, 6.817], [5.393, 3.646, 4.812], [9.63, 10.276, 9.025], [3.259, 5.834, 6.514], [5.581, 4.563, 2.081], [5.6, 10.622, 8.262], [8.478, 6.812, 5.127], [2.306, 3.196, 5.005], [3.206, 3.37, 2.352], [3.191, 0.214, 0.742], [7.444, 1.364, 4.188], [7.825, 3.045, 0.64], [0.846, 5.946, 1.759], [2.969, 6.192, 3.551], [7.661, 7.109, 2.376], [7.934, 0.949, 6.799], [0.203, 1.521, 8.064], [2.405, 3.221, 10.863], [2.96, 3.401, 7.889], [10.702, 6.651, 10.374], [1.804, 0.049, 6.14], [5.584, 6.882, 4.664], [10.179, 9.591, 6.022], [5.996, 7.506, 0.092], [3.54, 8.293, 1.532], [10.137, 1.945, 5.329], [2.842, 0.478, 8.946], [9.188, 8.636, 0.625], [8.494, 9.543, 3.421], [4.946, 0.966, 5.566], [1.022, 9.022, 8.958], [1.328, 5.667, 8.622], [0.988, 9.137, 1.149], [10.593, 4.117, 7.283], [5.867, 9.302, 2.908], [6.779, 9.365, 5.607], [2.804, 8.941, 3.867], [8.996, 0.708, 1.388], [0.689, 0.901, 10.961], [5.378, 2.099, 10.758], [3.569, 9.193, 9.967], [10.791, 3.748, 10.198], [3.996, 6.768, 8.922], [6.199, 6.388, 7.524], [8.234, 4.707, 8.612], [8.181, 3.735, 5.744], [6.003, 3.206, 7.59], [0.13, 7.94, 3.471], [10.92, 10.927, 3.664], [1.402, 7.816, 6.1], [5.259, 0.959, 2.658], [8.363, 5.881, 0.03], [0.441, 2.845, 2.838], [7.52, 8.48, 8.854], [5.559, 4.769, 9.903], [9.251, 4.881, 2.632], [9.684, 6.847, 7.667], [0.275, 5.152, 4.906], [3.249, 5.778, 0.512]], "Sn": [[4.088, 7.431, 10.789], [6.592, 2.353, 5.843], [10.202, 5.264, 8.89], [1.892, 7.605, 2.425], [1.834, 10.128, 10.531], [7.188, 8.033, 4.109]], "Zn": [[6.137, 10.809, 4.269], [5.06, 5.282, 3.75]]}}, "run_times": ["r²SCAN response to a field in our DFT code, 4 runs (99 to 102 atoms): 30 to 38 s each on one H100."]}